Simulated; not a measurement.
{"material": "amorphous InGaZnO₄", "defect": "B in place of Ga", "method": "These results are calculated by density functional theory, in the hybrid HSE06 unless a key names another functional. The film is modelled by 6 periodic cells, with no surface, which were chosen from 8 for a low energy and a wide gap. First the learned potential PET-MAD-S 1.6 quenched them from the melt at about 60 K/ps, with springs to keep hot anions from pairing. r²SCAN then aged each by keeping whichever of over 100 local disturbances lowered it, and r²SCAN+rVV10 relaxed it to zero stress. Plain r²SCAN then relaxed its atoms once more. Each site is a random Ga atom of a cell. The film only relaxes about the defect, and isn't melted or annealed with it, so an impurity that was there during growth may be bonded otherwise. Our plane-wave PAW DFT code relaxed each charge at fixed volume and spin, first in r²SCAN (500 eV) from distorted starts and from the neighbouring charges' structures, and then in HSE06 (450 eV) from the best of those, at the k-point (¼, ¼, ¼), with Γ too for the band edges. Spin–orbit coupling and zero-point motion are left out. Charged cells have Kumagai and Oba's correction, and vertical levels that of Gake et al., both in our own code, with the film's dielectric constants from perturbation theory in r²SCAN, at Γ in one to three of its cells.", "known_error": "In our tests, mostly on vacancies, H and main-group guests in oxides and nitrides, a site's thermodynamic level in HSE06 moved by 0.05 eV in VASP at the same structures (root mean square), by 0.2 in a cell four times as large, and by 0.2 with 60% more starts, which moved a mean of six sites by 0.1. Most hardly moved, and a few by 1 eV or more. Those starts moved HSE06's vertical levels by 0.4 eV, and formation energies in both HSE06 and r²SCAN by 0.2, apart from two sites in Si₃N₄. Where we compared them, HSE06's gaps of such cells lay from about 1.5 eV under measured ones (SiO₂ and AlN) to about 1 over (Nb₂O₅), so whether a level near an edge is in a real film's gap isn't settled.", "check_against_measurements": "In HSE06, eleven vertical levels in amorphous oxides were 0.9 eV from measured absorption, photoemission and detrapping energies (root mean square), which misses our bar of 0.6, though an absorption also has the attraction that these leave out. The error in a change was 1.2 eV, against 2.1 for predicting none. HSE06's thermodynamic levels in two silicate glasses failed against redox potentials in melts: under 80% of pairs were in order, and changes were worse than predicting none. A melt compensates each charge and these cells don't, and the errors follow the defect's charge, by about 1 eV for each unit.", "definitions": "A level is the Fermi level at which two relaxed charges are equal in energy, whatever barrier lies between them. A vertical level keeps the atoms of its first charge, and has no attraction between electron and hole. Each method's edges are its own highest filled and lowest empty levels of the same cell with nothing added. They can be tail states, and they and the film's own traps can lie on the miscoordinated atoms that a fast quench leaves. U is the level at which a charge gains an electron less that at which it loses one. It is given only at sites where every carrier is on or beside the defect, and the spin on the B changes in both steps with no bond between anions made or broken, so its mean needn't be the difference of the mean levels. A carrier counts as spread if under about half of it lies in a sphere of 15 atoms' volume. So small a cell can't hold a shallow, hydrogen-like state. A state with no unpaired electron is spin-restricted. Each method has its own state of each charge, which is the lowest that it found, except that one with a spread carrier has to be 0.7 eV lower to count, and one with a carrier trapped elsewhere 0.5 eV. Charges that weren't tried can be lower, as the film itself can trap further carriers. A bond is any contact within 0.45 Å of the covalent radii's sum that no third atom bridges at over 80°. Formation energies have the Fermi level at the method's own valence edge, and exchange atoms with α-rhombohedral B and α-Ga. They leave out what the glass itself gained, where undoing the defect shows a gain. If the B held all the change, its formal valence would be the charge plus 3. An atom's spin or share is that in its Voronoi cell.", "charges_tried": ["+1", "0", "−1"], "site": "1 of 6", "place_angstrom": [8.26, 3.6, 6.56], "bonds_of_the_Ga_that_was_there_in_r2scan": "O at 1.82, O at 1.83, O at 1.86, O at 1.88 Å", "the_host_cells_atoms_by_number_of_bonds_in_r2scan": {"Ga": {"4": 6, "5": 8, "6": 1}, "In": {"5": 6, "6": 9}, "O": {"2": 1, "3": 20, "4": 38, "5": 1}, "Zn": {"4": 11, "5": 3, "6": 1}}, "structure_before_relaxing_made_from_the_r2scan_host": {"lattice_angstrom": [[10.942, -0.154, -0.306], [-0.154, 10.827, 0.158], [-0.302, 0.157, 10.75]], "positions_angstrom": {"Ga1": [3.92, 10.62, 8.98], "Ga2": [4.67, 2.75, 1.48], "Ga3": [8.18, 0.43, 5.32], "Ga4": [5.01, 9.77, 6.33], "Ga5": [0.41, 10.18, 9.8], "Ga6": [4.98, 7.7, 8.51], "Ga7": [7.88, 6.59, 10.1], "Ga8": [2.89, 10.76, 1.01], "Ga9": [5.82, 5.01, 3.67], "Ga10": [0.45, 5.38, 10.34], "Ga11": [8.92, 6.56, 2.73], "Ga12": [6.26, 7.88, 3.9], "Ga13": [7.44, 6.81, 6.64], "Ga14": [8.37, 9.06, 1.46], "In15": [-0.2, 1.94, 5.29], "In16": [5.55, 2.37, 5.08], "In17": [5.66, 10.84, 2.97], "In18": [5.35, 5.43, 0.11], "In19": [1.69, 7.91, 7.05], "In20": [1.86, 0.28, 6.72], "In21": [2.35, 1.67, 3.27], "In22": [3.07, 6.03, 2.58], "In23": [0.12, 4.09, 2.6], "In24": [2.75, 7.51, -0.29], "In25": [2.45, 4.02, 5.53], "In26": [0.57, 8.9, 2.4], "In27": [7.82, 9.44, 8.82], "In28": [8.68, 3.73, 10.2], "In29": [10.15, 1.23, 0.97], "O30": [9.84, 9.07, 9.24], "O31": [10.08, 5.34, 3.38], "O32": [4.79, 6.64, 4.02], "O33": [7.09, 9.92, 10.76], "O34": [3.82, 6.34, 9.24], "O35": [3.52, 3.52, 7.54], "O36": [9.29, 3.31, 8.1], "O37": [1.39, 9.42, 11.23], "O38": [9.79, 8.13, 3.26], "O39": [4.58, 4.26, 5.17], "O40": [9.6, 5.67, 9.81], "O41": [1.33, 4.12, 9.21], "O42": [6.87, 3.57, 4.03], "O43": [8.33, 0.29, 7.45], "O44": [0.33, 1.56, 7.42], "O45": [2.93, 1.9, 1.26], "O46": [1.66, 6.07, 0.93], "O47": [4.3, 7.04, 1.15], "O48": [4.81, 9.42, 4.46], "O49": [6.53, 3.07, 7.01], "O50": [3.78, 11.0, 7.17], "O51": [2.11, 4.25, 3.4], "O52": [8.77, 2.26, 5.42], "O53": [2.21, -0.34, 2.62], "O54": [9.93, 10.03, 1.48], "O55": [2.04, 1.89, 5.3], "O56": [8.43, 5.36, 6.09], "O57": [6.29, 0.52, 5.81], "O58": [7.02, 4.96, 10.36], "O59": [2.82, 0.84, 9.75], "O60": [5.72, 6.28, 7.21], "O61": [6.14, 7.41, 10.08], "O62": [4.22, 3.69, 10.53], "O63": [6.76, 8.94, 2.45], "O64": [2.45, 5.96, 6.43], "O65": [1.06, 6.87, 9.0], "O66": [7.18, 8.17, 5.47], "O67": [4.83, 4.52, 2.15], "O68": [5.95, 9.24, 7.88], "O69": [6.26, 1.79, 1.43], "O70": [7.18, 6.3, 3.23], "O71": [4.48, 1.68, 3.42], "O72": [1.47, 9.47, 5.53], "O73": [0.13, 1.08, 10.25], "O74": [8.47, 7.42, 11.72], "O75": [7.66, 0.65, 3.5], "O76": [-0.36, 7.47, 6.56], "O77": [9.75, 10.63, 5.23], "O78": [3.97, 8.96, 9.68], "O79": [1.44, 9.65, 8.36], "O80": [11.18, 1.84, 2.84], "O81": [5.44, 1.08, 9.13], "O82": [4.58, 10.18, 1.33], "O83": [0.31, 4.06, 5.92], "O84": [2.0, 7.68, 3.3], "O85": [8.15, 7.33, 8.29], "O86": [9.11, 3.06, 1.6], "O87": [3.84, 8.24, 6.88], "O88": [8.72, 1.49, -0.64], "O89": [0.32, 3.55, 0.58], "Zn90": [0.23, 3.51, 7.78], "Zn91": [1.79, 2.4, -0.31], "Zn92": [9.68, 1.3, 8.42], "Zn93": [5.19, 4.44, 7.19], "Zn94": [7.72, 2.47, 2.73], "Zn95": [6.65, 0.99, 10.67], "Zn96": [2.66, 5.19, 8.29], "Zn97": [6.65, 1.21, 7.69], "Zn98": [10.31, 8.85, 5.02], "Zn99": [5.57, 8.6, 0.63], "Zn100": [10.29, 5.62, 5.32], "Zn101": [4.0, 2.49, 9.1], "Zn102": [2.89, 9.17, 4.14], "Zn103": [4.2, 6.64, 5.83], "Zn104": [10.15, 7.34, 8.29], "B105": [8.26, 3.6, 6.56]}}, "gap_in_hse06_ev": 2.77, "gap_in_r2scan_ev": 1.57, "levels": [{"charges": "+1/0", "above_valence_edge_in_hse06_ev": 0.35, "below_conduction_edge_in_hse06_ev": 2.42, "notes_on_hse06": ["Here the spin changes on the atoms beside the B, and hardly on the B itself."]}, {"charges": "0/−1", "above_valence_edge_in_hse06_ev": null, "below_conduction_edge_in_hse06_ev": null, "notes_on_hse06": ["Here there is no value, as a carrier is spread over the cell at charge −1."]}], "vertical_levels": [{"from_charge": "+1", "to_charge": "0", "above_valence_edge_in_hse06_ev": 1.84, "below_conduction_edge_in_hse06_ev": 0.93}], "states_in_hse06": [{"charge": "+1", "unpaired_electrons": 1, "carriers": "on or beside the defect", "lowest_of_the_charges_tried_at_fermi_levels": "below 0.35 eV", "correction_included_in_hse06_ev": 0.04, "bonds_of_the_added_B": "O at 1.45, O at 1.46, O at 1.47, O at 1.56 Å", "atoms_with_most_spin": [{"atom": "O52", "spin": 0.65, "from_the_added_atom_angstrom": 1.6, "bonds": "B at 1.56, Ga at 2.15, In at 2.29 Å"}, {"atom": "O36", "spin": 0.31, "from_the_added_atom_angstrom": 1.5, "bonds": "B at 1.47, Zn at 2.00, Zn at 2.17 Å"}], "other_minima": [{"uncorrected_energy_over_this_in_hse06_ev": 0.1, "unpaired_electrons": 1, "carriers": "some trapped elsewhere in the film"}, {"uncorrected_energy_over_this_in_hse06_ev": 0.13, "unpaired_electrons": 1}], "unpaired_electrons_tried_in_either_method": [1], "starts": {"HSE06": 3, "r²SCAN": 13}, "largest_force_ev_per_angstrom": 0.045, "relaxed_positions_of_atoms_that_moved_over_0.15_angstrom": {"Ga3": [8.07, 0.51, 5.54], "Ga13": [7.51, 6.62, 6.69], "In16": [5.72, 2.39, 4.94], "In19": [1.61, 7.91, 6.91], "In26": [0.6, 8.96, 2.53], "O36": [9.17, 3.26, 7.79], "O40": [9.55, 5.51, 9.83], "O42": [6.98, 3.7, 3.99], "O48": [4.94, 9.44, 4.55], "O49": [6.85, 3.28, 7.08], "O52": [8.71, 2.55, 5.76], "O56": [8.41, 5.01, 6.27], "O57": [6.19, 0.66, 6.02], "O63": [6.9, 9.07, 2.57], "O66": [7.6, 7.94, 5.4], "O75": [7.43, 0.97, 3.81], "O77": [9.55, 10.67, 5.22], "Zn97": [6.7, 1.45, 7.8], "Zn98": [9.6, 8.7, 5.07], "Zn100": [10.19, 5.47, 5.32], "B105": [8.22, 3.65, 6.74]}}, {"charge": "0", "unpaired_electrons": 0, "lowest_of_the_charges_tried_at_fermi_levels": "above 0.35 eV", "formation_energy_in_r2scan_ev": -0.76, "bonds_of_the_added_B": "O at 1.49, O at 1.50, O at 1.51, O at 1.51 Å", "unpaired_electrons_tried_in_either_method": [0], "starts": {"HSE06": 1, "r²SCAN": 6}, "largest_force_ev_per_angstrom": 0.015, "relaxed_positions_of_atoms_that_moved_over_0.15_angstrom": {"Ga3": [8.11, 0.62, 5.53], "Ga13": [7.55, 6.53, 6.69], "In16": [5.81, 2.4, 4.91], "In26": [0.59, 8.98, 2.55], "O36": [9.15, 3.3, 7.97], "O42": [6.96, 3.73, 3.88], "O48": [4.94, 9.43, 4.54], "O49": [6.88, 3.2, 7.04], "O52": [8.74, 2.47, 5.73], "O56": [8.45, 4.93, 6.28], "O57": [6.21, 0.64, 5.98], "O63": [6.9, 9.08, 2.58], "O66": [7.6, 7.86, 5.4], "O70": [7.16, 6.36, 3.05], "O75": [7.42, 0.99, 3.77], "O77": [9.55, 10.66, 5.22], "Zn93": [5.33, 4.37, 7.09], "Zn94": [7.71, 2.58, 2.58], "Zn97": [6.68, 1.39, 7.78], "Zn98": [9.57, 8.7, 5.09], "Zn100": [10.19, 5.47, 5.34], "B105": [8.31, 3.51, 6.74]}}, {"charge": "−1", "unpaired_electrons": 1, "carriers": "some spread over the cell", "bonds_of_the_added_B": "O at 1.49, O at 1.50, O at 1.50, O at 1.51 Å", "atoms_with_most_spin": [{"atom": "In26", "spin": 0.03, "from_the_added_atom_angstrom": 7.7, "bonds": "O at 2.08, O at 2.14, O at 2.16, O at 2.17, O at 2.34 Å"}], "unpaired_electrons_tried_in_either_method": [1], "starts": {"HSE06": 2, "r²SCAN": 11}, "largest_force_ev_per_angstrom": 0.018, "relaxed_positions_of_atoms_that_moved_over_0.15_angstrom": {"Ga3": [8.11, 0.61, 5.53], "Ga13": [7.54, 6.53, 6.69], "In16": [5.8, 2.4, 4.92], "In26": [0.58, 8.98, 2.55], "O36": [9.16, 3.31, 7.97], "O42": [6.96, 3.73, 3.88], "O48": [4.94, 9.43, 4.54], "O49": [6.88, 3.2, 7.06], "O52": [8.72, 2.47, 5.74], "O56": [8.44, 4.93, 6.28], "O57": [6.2, 0.64, 5.99], "O63": [6.88, 9.08, 2.58], "O66": [7.59, 7.86, 5.4], "O70": [7.15, 6.36, 3.06], "O75": [7.42, 0.99, 3.77], "O77": [9.55, 10.65, 5.23], "Zn93": [5.33, 4.37, 7.11], "Zn94": [7.72, 2.57, 2.59], "Zn97": [6.68, 1.39, 7.79], "Zn98": [9.56, 8.7, 5.1], "Zn100": [10.18, 5.47, 5.34], "B105": [8.3, 3.51, 6.74]}}]}